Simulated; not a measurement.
{"formula": "BiAl2SbO8", "space_group": "Cmmm", "property": "electric field gradients and quadrupole couplings", "method": {"name": "r²SCAN", "program": "dft", "known_error": "In our tests on 74 crystals, 83 quadrupole couplings of various elements lay typically 10% from the measured ones, and within 25% four times in five, though small ones can be far off."}, "notes": ["The gradients are for atoms at rest. Vzz is the tensor's principal value of largest size. A coupling is the size of eQVzz/h, for the isotope's tabulated quadrupole moment Q (Stone, IAEA, INDC(NDS)-0833, 2021, and for Bi arXiv:2503.19488). A site's number counts its element's sites in the structure's order. The gradients are calculated with harder PAW data than usual, which can change the gradients at elements other than Bi by about a tenth.", "Spin–orbit coupling is left out, which can move the gradients at and beside Bi and Sb. In our tests it moved some heavy elements' by next to nothing, and Bi's in Bi₂Se₃ by over half.", "The remaining notes are on the crystal's structure and ground state.", "The gap in r²SCAN is typically 20 to 30% too narrow, by our tests."], "caution": "Some of these results are doubtful; see the notes after them.", "structure": {"cell": {"a": 6.374, "b": 6.487, "c": 6.188}, "sites": [["Bi", "2a", 0, 0, 0], ["Al", "4l", 0, 0.5, 0.2579], ["Sb", "2d", 0, 0, 0.5], ["O", "4g", 0.321, 0, 0], ["O", "4h", 0.309, 0, 0.5], ["O", "8n", 0, 0.2065, 0.2625]], "relaxed_in": "r²SCAN", "starting_structure": "a calculated one from the Alexandria database"}, "values": {"sites": {"Bi": {"Vzz_1e21_V_per_m2": -28.9, "asymmetry": 0.91, "Vzz_axis": "along a (towards a neighbouring O)", "isotope": "209Bi", "quadrupole_coupling_size_MHz": 295, "highest_NQR_line_MHz": 45.7}, "Al": {"Vzz_1e21_V_per_m2": 1.15, "asymmetry": 0.64, "isotope": "27Al", "quadrupole_coupling_size_MHz": 4.08, "highest_NQR_line_MHz": 1.15}, "Sb": {"Vzz_1e21_V_per_m2": -8.46, "asymmetry": 0.5, "isotope": "121Sb", "quadrupole_coupling_size_MHz": 111, "highest_NQR_line_MHz": 31.9}, "O1": {"Vzz_1e21_V_per_m2": 11.3, "asymmetry": 0.87, "isotope": "17O", "quadrupole_coupling_size_MHz": 6.98, "highest_NQR_line_MHz": 1.89}, "O2": {"Vzz_1e21_V_per_m2": -9.58, "asymmetry": 0.89, "isotope": "17O", "quadrupole_coupling_size_MHz": 5.93, "highest_NQR_line_MHz": 1.6}, "O3": {"Vzz_1e21_V_per_m2": -11.6, "asymmetry": 0.25, "isotope": "17O", "quadrupole_coupling_size_MHz": 7.17, "highest_NQR_line_MHz": 2.13}}}, "ground_state": {"method": "r²SCAN", "program": "dft", "energy_above_hull_meV_per_atom": 69, "magnetic_order": "none"}, "notes_on_the_results": {"notes": ["By Löwdin's projections, Bi's p orbital along the axis of Vzz holds 0.56 electrons, and the two across it 0.53 each on average. These counts move charge from anions to cations, so they compare only between sites with like neighbours, and to about 0.03 electron. In our tests an imbalance of under 0.2 electron followed the gradient poorly.", "Where the asymmetry is near 1, Vzz's sign and axis say little."]}, "run_times": {"this_property": ["r²SCAN single point with electric field gradients (12 atoms, 300 k-points, 800 eV cutoff): 22 s on 4 vCPUs (AMD EPYC).", "r²SCAN single point (12 atoms, 300 k-points): 14 s on 4 vCPUs (AMD EPYC).", "Together these used 2.4 vCPU-minutes."]}}